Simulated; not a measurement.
{"formula": "YbFeNiGe2", "space_group": "I-4m2", "property": "plasma frequency and Fermi velocity", "method": {"name": "r²SCAN", "program": "The DFT code and BoltzTraP2 26.3.1", "known_error": "In our tests on 28 metals, its plasma frequencies missed the measured ones by 13% in the median and were mostly too high, most of all in the magnets Fe and FeSn, at 1.7 and 2.6 times the measured."}, "notes": ["BoltzTraP2 interpolated the bands from 232 irreducible k-points. The sums over the Fermi surface are at 300 K, without spin–orbit coupling, averaged over magnetic domains. The plasma frequency is Drude's, unscreened. All electrons are taken to have one mean free path λ, which isn't calculated. Correlations that make electrons heavier are left out.", "These are the figures of the magnetic order that is given, and can change much with that order.", "The remaining notes are on the crystal's structure and ground state.", "r²SCAN binds trivalent Yb too weakly, by about 0.6 eV for each Yb atom beyond its usual error, and divalent YbCl₂ by 0.4, in our tests against measurement. It also puts Yb's filled 4f levels too high, which narrows the gap of a compound of divalent Yb or closes it. r²SCAN puts the magnetic metals Cr, Fe and Co too low in energy beside many of their compounds, so one that has been made can seem unstable, most of all where that element is among its competing phases.", "r²SCAN can give a metal moments that are too large, or that the real one lacks, and can choose the wrong order."], "caution": "The crystal's structure or ground state is in some doubt; see the notes after the results.", "values": {"plasma_frequency_eV": 2.1, "rms_fermi_velocity_1e5_m_per_s": 1.7, "resistivity_times_mean_free_path_1e-16_ohm_m2": 21.0, "lowest_plasma_frequency_eV": 1.86, "highest_plasma_frequency_eV": 2.21, "resistivity_times_mean_free_path_along_best_axis_1e-16_ohm_m2": 19.3, "resistivity_times_mean_free_path_along_worst_axis_1e-16_ohm_m2": 25.4}, "structure": {"cell": {"a": 4.008, "c": 10.163}, "sites": [["Yb", "2a", 0, 0, 0], ["Fe", "2c", 0, 0.5, 0.25], ["Ni", "2d", 0, 0.5, 0.75], ["Ge", "4e", 0, 0, 0.375]], "relaxed_in": "r²SCAN", "starting_structure": "a calculated one from the Open Quantum Materials Database"}, "ground_state": {"method": "r²SCAN", "program": "dft", "energy_above_hull_meV_per_atom": 41, "magnetic_order": "antiferromagnetic"}, "notes_on_the_results": {"notes": ["The plasma frequency is 2.21 eV in the ab plane and 1.86 along c, with a root mean square of 2.10. On their own k-mesh, these sums have 0.95 states per eV and atom at the Fermi level.", "The resistivity times λ is 19.3 × 10⁻¹⁶ Ω m² in the ab plane and 25.4 along c, with a harmonic mean of 21.0.", "The remaining notes are on the crystal's structure and ground state.", "In its magnetic order, a distortion strains the crystal by up to 0.3%, which is averaged out in the structure that is given.", "Spin–orbit coupling takes the ground state's density of states at the Fermi level from 0.92 to 1.62 per eV per atom. So large a change may come from a sharp peak, and is then unreliable."]}, "run_times": {"this_property": ["r²SCAN single point with band energies, 3 runs (10 atoms, 560 k-points, spin-polarised): from 38 s (bands at 84 k-points) to 65 s (bands at 232 k-points) on 16 vCPUs, summing to 2.4 min.", "BoltzTraP2, band interpolation and Boltzmann transport, 2 runs (10 atoms, 38 bands): 11 s (84 irreducible k-points) and 13 s (232 irreducible k-points) on 4 vCPUs (AMD EPYC).", "Together these used 40 vCPU-minutes."]}}